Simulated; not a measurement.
{"formula": "AsSe", "space_group": "P2_12_12_1", "property": "effective masses", "method": {"name": "r²SCAN+rVV10 without spin–orbit coupling or phonons, as the bare bands' conductivity masses, averaged over each edge's carriers at 300 K", "program": "The DFT code and BoltzTraP2 26.3.1", "known_error": "In our tests against HSE06 with spin–orbit coupling, r²SCAN's mean masses were 8% off for the electrons of 12 semiconductors and 13% off for the holes of nine, which were mostly too light."}, "notes": ["A carrier's mass is the harmonic mean over directions.", "The distance to the next band is the least at one k-point, among the states within 0.1 eV of the edge.", "Coordinates of k are in the reciprocal axes of the conventional cell."], "caution": "The crystal's structure or ground state is in some doubt; see the notes after the results.", "values": {"electron_mass_mₑ": 0.54, "electron_masses_by_direction_mₑ": {"along b": 0.32, "along c": 0.83, "along a": 0.87}, "electron_density_of_states_mass_mₑ": 0.9, "effective_density_of_conduction_states_at_300_K_per_cm3": 2.1e+19, "conduction_bottom_at": "near k = (0, 0.38, 0)", "distance_to_the_next_conduction_band_eV": 0.13, "hole_mass_mₑ": 1.3, "hole_masses_by_direction_mₑ": {"along c": 0.97, "along b": 1.4, "along a": 1.9}, "hole_density_of_states_mass_mₑ": 1.2, "effective_density_of_valence_states_at_300_K_per_cm3": 3.5e+19, "valence_top_at": "Γ", "distance_to_the_next_valence_band_eV": 0.03}, "structure": {"cell": {"a": 5.803, "b": 6.967, "c": 10.94}, "sites": [["As", "4a", 0.0697, 0.1264, 0.1966], ["As", "4a", 0.2128, 0.584, 0.1401], ["Se", "4a", 0.101, 0.8795, 0.4329], ["Se", "4a", 0.1501, 0.6521, 0.789]], "relaxed_in": "r²SCAN+rVV10", "starting_structure": "a calculated one from the Alexandria database"}, "ground_state": {"method": "r²SCAN+rVV10", "program": "dft", "energy_above_hull_meV_per_atom": 115, "magnetic_order": "none"}, "notes_on_the_results": {"notes": ["The remaining notes are on the crystal's structure and ground state.", "The crystal's relaxation moved far from the starting structure.", "Another structure of this formula, a measured one (COD 9013605) in space group P2_1/c, made of separate As₄Se₄ molecules, lies 110 meV per atom below the crystal.", "At its size, the gap in r²SCAN+rVV10 is typically 20 to 40% too narrow, by our tests, and can be under half the real one."]}, "run_times": {"this_property": ["r²SCAN+rVV10 single point with band energies, 6 runs (16 atoms, 48 k-points): from 17 s (bands at 30 k-points) to 66 s (bands at 248 k-points) on 16 vCPUs (AMD EPYC), summing to 4.9 min.", "BoltzTraP2, band interpolation and Boltzmann transport (16 atoms, 6 bands, 672 irreducible k-points): 14 s on 4 vCPUs (AMD EPYC).", "Together these used 79 vCPU-minutes."]}}